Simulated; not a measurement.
{"formula": "SnS2", "space_group": "P6_3mc", "property": "point defect", "of": {"defect": "Al on Sn's site"}, "method": {"name": "r²SCAN+rVV10 supercell at one k-point, searched from several starting structures in PBEsol, corrected for its size, and set against HSE06's band edges", "program": "VASP 6.6.1, with our DFT code for the band edges and the permittivity, and pydefect 0.10.1 for the correction", "known_error": "Twenty-four acceptors' levels were 0.26 eV from measured ones on average, and mostly too deep, and localised holes were up to 0.8 eV too deep; formation energies were 0.5 eV off for Schottky and Frenkel pairs, nearly all in halides, and a like calculation of neutral oxygen vacancies was 0.8 eV off."}, "notes": ["Charges from +1 to −1 were calculated, in a supercell of 54 atoms whose images lie 11.0 Å apart. There, at one mean-value k-point, away from Γ, VASP relaxed seven defect structures with PBEsol, and then, with r²SCAN+rVV10, the best at each charge that the defect held. A relaxation stops, often at its first step in the second functional, once it is predicted to gain under 4 meV more in the first or 8 meV in the second, and that gain is counted. One that runs out of steps may have up to 50 meV left. The size correction (after Kumagai and Oba) uses a static permittivity of 5.5 to 16.8 by axis.", "The remaining notes are on the crystal's structure and ground state.", "The gap in r²SCAN+rVV10 is typically 20 to 30% too narrow, by our tests."], "caution": "Some of these results are doubtful; see the notes after them.", "structure": {"cell": {"a": 3.661, "c": 11.943}, "sites": [["Sn", "2b", "1/3", "2/3", 0], ["S", "2a", 0, 0, 0.1227], ["S", "2b", "1/3", "2/3", 0.3774]], "relaxed_in": "r²SCAN+rVV10", "starting_structure": "a calculated one from the Materials Project"}, "values": {"host_band_gap_eV": 2.15, "stable_charges": [1, 0, -1], "transition_levels": [{"charges": "+1/0", "above_valence_band_eV": null, "below_conduction_band_eV": null}, {"charges": "0/-1", "above_valence_band_eV": 0.75, "below_conduction_band_eV": 1.4, "kind": "hole localised at the defect"}], "formation_energy_with_fermi_level_at_valence_band_top_eV": {"+1": 0.78, "0": 1.2, "-1": 1.95}, "formation_energy_with_fermi_level_in_mid_gap_eV": 0.87, "growth_for_these_energies": {"favours_the_defect": "most", "chemical_potentials_from_elements_at_0_K_eV": {"Al": -3.15, "Sn": -1.56}, "in_equilibrium_with": ["elemental S", "solid Al₂S₃ from the Materials Project"]}, "unpaired_electrons": {"+1": 0, "0": 1, "-1": 0}, "capture_of_a_carrier": {"charge_before": 0, "captures": "electron", "zero_phonon_line_eV": 1.4, "relaxation_energy_eV": 0.62, "mean_phonon_energy_meV": 31, "huang_rhys_factor": 20.3, "classical_barrier_to_nonradiative_capture_eV": 0.24, "emission_peak_if_radiative_eV": 0.78, "emission_width_at_300_K_eV": 0.45}}, "ground_state": {"method": "r²SCAN+rVV10", "program": "our DFT code", "energy_above_hull_meV_per_atom": 0, "magnetic_order": "none"}, "notes_on_the_results": {"notes": ["Aligned by the mean electrostatic potential, HSE06's valence-band top lies 0.39 eV below r²SCAN+rVV10's, and its conduction-band bottom 0.19 eV above r²SCAN+rVV10's, whose gap is 1.57 eV with the supercell's settings. These values leave out spin–orbit coupling, which hardly changes the ground state's gap. Unless it is said below, a deep level stays put while those edges move, so its depth changes by that edge's shift.", "The level (+1/0) isn't settled, since if the localised hole comes out too deep, it comes out too near the valence band. The crossing (+1/−1) doesn't depend on that, and lies 0.58 eV above the valence-band top. At the level (0/−1) the hole is localised on a pair of S that were 3.47 Å apart. Its energy is taken from the orbital that it empties, in the distorted cell with that orbital filled, since r²SCAN would spread it out, and moves with the valence-band top from r²SCAN to HSE06.", "At a charge of −1, it has 6 S at 2.45 to 2.48 Å, where Sn had 6 S at 2.57 Å. At a charge of +1, it has 6 S at 2.29 to 2.51 Å, where Sn had 6 S at 2.57 Å, and lies 0.4 Å off the site, and 2 S atoms have moved 0.7 Å towards the defect's site. At a charge of 0 the defect has the localised hole. It is shared by two S, which close from 3.47 to 3.15 Å and hold 40% of its orbital each.", "At a charge of 0 the defect can capture an electron from the conduction-band bottom, which frees 1.40 eV. The atoms then move, by 3.0 amu^½ Å in mass-weighted distance, and give 0.62 eV to phonons, so the emission peaks at 0.78 eV. Of that relaxation, 0.15 eV is the correction for the cell's size, mostly for the ions' polarisation beyond it. The motion and its forces are only those within the cell. By the forces that set off that motion, the phonons' mean energy is 31 meV, and so the Huang–Rhys factor is 20. That makes the band 0.33 eV wide at half its height in the cold, and 0.45 eV at 300 K. The two states' parabolas cross 0.24 eV up, which is the classical barrier to capture without light. Any error in HSE06's gap passes into these energies. Stiff modes rule the phonons' mean energy, so the Huang–Rhys factor is a lower bound. In our tests in GaN, this method's emission peaks were 0.15 to 0.9 eV too low.", "These numbers aren't settled, and are only for information. Counted from the valence-band top, the runs put the level (+1/0) at 0.42 eV.", "With the Fermi level less than 0.20 eV below the conduction-band bottom its energy is below zero, so it would form until it had pushed the Fermi level back.", "The charge 0 is stable by only 0.17 eV, which is within this method's error, so it may not be stable at all. This Al has no valence electron left to give once the defect's charge is −1, so at +1 the further holes are on the host's atoms, some of which may have formed a new bond. Only the nearest neighbours are listed, so longer bonds may be left out."]}, "run_times": {"this_property": ["Our DFT code, r²SCAN single point, 2 runs (6 atoms): 9 s (98 k-points) and 13 s (400 k-points) on 4 vCPUs (Intel Xeon).", "Our DFT code, r²SCAN single point with band energies, 4 runs (6 atoms): from 7 s (192 k-points, bands at 4 k-points) to 19 s (98 k-points, bands at 64 k-points) on 4 vCPUs, summing to 45 s.", "Our DFT code, HSE06 single point with band energies (6 atoms, 98 k-points, bands at 4 k-points): 38 s on 16 vCPUs (AMD EPYC).", "Our DFT code, r²SCAN DFPT Γ-point phonons, permittivity and Born charges with their ground state (6 atoms, 192 k-points, further k-points of its own for the field's response): 18 s on 16 vCPUs (AMD EPYC).", "pydefect, finite-size charge corrections, 12 runs: 2 to 4 s each on 4 vCPUs (AMD EPYC), summing to 30 s.", "Its runs, timed or not, include those on the perfect crystal, and any on an element, but not those behind its hull of competing phases."]}}